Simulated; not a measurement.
{"formula": "Pd2S3", "space_group": "Cmcm", "property": "relaxed structure and formation energy", "method": {"name": "r²SCAN+rVV10", "program": "dft", "known_error": "On layered crystals in our tests, it missed measured formation enthalpies by 0.08 eV per atom and volumes by 1.9% on average. Its competing phases and elements may have used any of our builds. Put on one zero, their energies agreed within 0.13 meV per atom in nine of ten, but about one magnetic run in fifty ended in another state."}, "notes": ["The hull is built from a list of measured and predicted phases of these elements, in the same method. Most of those were relaxed by a learned potential and then loosely by DFT, which in a few left the potential's cell as it was.", "In our tests the cohesive energies of 22 transition metals missed by 0.4 eV per atom on average, and a compound carries its elements' errors in proportion.", "A label such as S1 counts that element's sites, in the structure's order.", "Our list of phases has no other structure of this formula, so none was compared."], "caution": "Some of these results are doubtful; see the notes after them.", "structure": {"cell": {"a": 5.87, "b": 11.967, "c": 5.685}, "sites": [["Pd", "8d", 0.25, 0.25, 0], ["S", "4c", 0, 0.1435, 0.25], ["S", "8g", 0.1769, 0.4004, 0.25]], "relaxed_in": "r²SCAN+rVV10", "before_relaxation": {"source": "a calculated one from the Open Quantum Materials Database", "space_group": "Cmcm", "cell": {"a": 5.942, "b": 12.672, "c": 5.758}, "sites": [["Pd", "8d", 0.25, 0.25, 0], ["S", "4c", 0, 0.1495, 0.25], ["S", "8g", 0.1754, 0.3922, 0.25]]}}, "values": {"formation_energy_eV_per_atom": -0.319, "energy_above_hull_meV_per_atom": 74, "cohesive_energy_eV_per_atom": 3.94, "band_gap_eV": 0.36, "gap_is_direct": false, "least_direct_gap_eV": 0.49, "density_g_per_cm3": 5.14, "volume_Å3_per_atom": 19.97, "magnetic_order": "none", "dimensions_of_bonding": 2, "is_polar": false, "nearest_neighbours_Å": {"S–S": 2.08, "Pd–S": 2.33}, "neighbours": {"Pd": "4 S (2 at 2.33 and 2 at 2.41 Å) and 4 Pd (2 at 2.84 and 2 at 2.94 Å) [PdS₄ square, angles 86 to 94°]", "S1": "4 Pd at 2.41 Å", "S2": "1 S at 2.08 Å and 2 Pd at 2.33 Å"}, "lowest_mixture_of_other_formulas": [{"formula": "PdS2", "space_group": "Pbca", "share_of_atoms": 0.6, "formation_energy_eV_per_atom": -0.343, "structure_is_from": "the Materials Project"}, {"formula": "PdS", "space_group": "P4_2/m", "share_of_atoms": 0.4, "formation_energy_eV_per_atom": -0.469, "structure_is_from": "the Materials Project"}], "energy_above_that_mixture_meV_per_atom": 74}, "notes_on_the_results": {"notes": ["DFT reaches this structure both by itself and after a learned potential has taken the relaxation's first steps. No distortion of lower symmetry was looked for, except any that an order of spins or orbitals brings, so the crystal may be unstable against one.", "With a gap as narrow as this crystal's, r²SCAN+rVV10 can put the wrong valley lowest, as it does in Ge.", "Through its 4 S, Pd shares edges with 2 Pd, and corners with 4 Pd (Pd–S–Pd 75 to 116°).", "The strongest bonds, judged by their lengths, form layers, and the shortest contact between those is S–S at 3.47 Å.", "The formation energy is relative to fcc Pd (ferromagnetic in r²SCAN+rVV10, unlike the real metal; the moments lower that metal by about 10 meV per Pd atom) and orthorhombic S₈.", "No moments survive from a start with parallel spins.", "The band gap is indirect, from the zone-boundary point k = (0, 1, 0) to a point near k = (0.6, 0, 0.46). The least direct gap lies at the zone-boundary point k = (0, 1, 0). Here k is in the reciprocal axes of the conventional cell.", "In r²SCAN+rVV10, a gap as narrow as this crystal's is often half the real one, or less."]}, "run_times": {"relaxation_and_ground_state": ["The learned potential PET-MAD, first guess at the structure, which DFT may not use (10 atoms): 14 s on 4 vCPUs (AMD EPYC).", "r²SCAN+rVV10 single point, 6 runs (10 atoms): from 7 s (72 k-points, light settings) to 17 s (256 k-points) on 4 vCPUs (AMD EPYC), summing to 73 s.", "r²SCAN+rVV10 relaxation, 3 runs (10 atoms): from 6 s (96 k-points, 2 steps) to 10 s (72 k-points, 8 steps) on 16 vCPUs (AMD EPYC), summing to 25 s.", "r²SCAN+rVV10 relaxation, 2 runs (10 atoms, 48 k-points): 11 s (3 steps) and 15 s (6 steps) on 4 vCPUs (AMD EPYC).", "r²SCAN+rVV10 single point with band energies (10 atoms, 128 k-points, bands at 128 k-points): 10 s on 16 vCPUs (AMD EPYC).", "r²SCAN+rVV10 single point with band energies, 2 runs (10 atoms, 128 k-points): 11 s (bands at 10 k-points) and 12 s (bands at 17 k-points) on 4 vCPUs (AMD EPYC).", "Together these used 18 vCPU-minutes."]}}